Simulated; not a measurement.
{"formula": "Rb2TlScF6", "space_group": "R-3", "property": "electric field gradients and quadrupole couplings", "method": {"name": "r²SCAN", "program": "dft", "known_error": "In our tests on 74 crystals, 83 quadrupole couplings of various elements lay typically 10% from the measured ones, and within 25% four times in five, though small ones can be far off."}, "notes": ["The gradients are for atoms at rest. Vzz is the tensor's principal value of largest size. A coupling is the size of eQVzz/h, for the isotope's tabulated quadrupole moment Q (Stone, IAEA, INDC(NDS)-0833, 2021).", "Spin–orbit coupling is left out, which can move the gradients at and beside Tl. In our tests it moved some heavy elements' by next to nothing, and Bi's in Bi₂Se₃ by over half.", "We haven't compared a gradient at Tl with measurement, so the known error doesn't cover it.", "The remaining notes are on the crystal's structure and ground state.", "The gap of a halide in r²SCAN is typically 25 to 35% too narrow, by our tests.", "With spin–orbit coupling a gap in r²SCAN is usually too narrow, so it needn't be nearer the real one than the gap without."], "values": {"sites": {"Rb": {"Vzz_1e21_V_per_m2": 2.59, "asymmetry": 0.0, "isotope": "87Rb", "quadrupole_coupling_size_MHz": 8.37, "highest_NQR_line_MHz": 4.19}, "Tl": {"Vzz_1e21_V_per_m2": 5.38, "asymmetry": 0.0}, "Sc": {"Vzz_1e21_V_per_m2": 0.037, "asymmetry": 0.0, "Vzz_axis": "along c", "isotope": "45Sc", "quadrupole_coupling_size_MHz": 0.199, "highest_NQR_line_MHz": 0.043}, "F": {"Vzz_1e21_V_per_m2": 2.42, "asymmetry": 0.2}}}, "structure": {"cell": {"a": 6.615, "c": 15.276}, "sites": [["Rb", "6c", 0, 0, 0.257], ["Tl", "3a", 0, 0, 0], ["Sc", "3b", 0, 0, 0.5], ["F", "18f", 0.0558, 0.2723, 0.5766]], "relaxed_in": "r²SCAN", "starting_structure": "a calculated one from the Alexandria database"}, "ground_state": {"method": "r²SCAN", "program": "dft", "energy_above_hull_meV_per_atom": 17, "magnetic_order": "none"}, "run_times": {"this_property": ["r²SCAN single point with electric field gradients (10 atoms, 6×6×6 k-mesh): 13 s on 4 vCPUs (Intel Xeon)."]}}